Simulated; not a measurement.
{"guest": "I", "face": "ZrSi₂(021)", "about": "I in place of Si, from the face inwards. That bears on whether it gathers at the face of a growing film of ZrSi2, or is buried in it. The face was cut from the crystal with a = 3.70, b = 14.79, c = 3.67 Å, with Si outermost.", "method": "Plane-wave PAW DFT in VASP 6.6.1, with its usual datasets at 450 eV. rev-vdW-DF2 made the structures, from the proposals of the learned potential PET-MAD. RPBE, BEEF-vdW and r²SCAN+rVV10 are single points on those, with all lengths scaled to each one's own lattice. The face is an ideal one, in a small cell with no other defect, and energies are electronic unless they say otherwise. The slab is Zr16Si32, 12.2 Å thick with its lowest 16 atoms held, in a cell of 0.61 nm² by 25.7 Å. Its k-mesh is 3×3 for structures and 4×5 shifted for energies, which are extrapolated from a Gaussian smearing of 0.2 eV, and have a dipole correction. The slab's runs have no spin, and each state was tested for a magnet from one start in rev-vdW-DF2. Against rev-vdW-DF2's, lengths are +0.7% in RPBE, +0.0% in BEEF-vdW, -0.2% in r²SCAN+rVV10. The guest is counted from HI less ½ H2, in the gas, and the atom that it replaces from solid Si, which needn't be in equilibrium with this compound.", "search": "One Si atom was replaced in each of 4 of its planes, which belong to 2 unlike sublattices. Energies are compared within each. At each site, PET-MAD relaxed 32 starts up to 1.5 Å off the site, and DFT the lowest one or two that stayed within 2.4 Å of it and left the other atoms on theirs. Any structure in which whole planes of the film had slid was set aside, even if lower, since these values are for the unfaulted film. The guest may be lower between the atoms, on top of the face, or where a neighbour has filled the site, none of which is sought here, and nor is any barrier.", "known_errors": ["Our check against measurements, mostly quoted ones, had only lone atoms in pure metals, with no halogen and only two on a lattice site. It added the interstitials' zero-point energies. For the deepest H's energy against the enthalpy of solution in the bulk, in 14 cases (H), rev-vdW-DF2 was off by a mean 0.11 eV (24% of their mean size), and by 21% in the changes between them, which met our mark. The first figure is 42% in RPBE, 52% in BEEF-vdW and 23% in r²SCAN+rVV10. For the face's state against the deepest, beside the enthalpy of segregation, in 15 cases (C, S, Si and H), rev-vdW-DF2 was off by a mean 0.29 eV (23% of their mean size), and by 56% in the changes between them, which missed our mark. The first figure is 25% in RPBE, 25% in BEEF-vdW and 30% in r²SCAN+rVV10. Those on a lattice site were off by 0.70 eV (50%) and 0.75 eV (79%), against measurements that we had marked beforehand as weak.", "In random samples, the differences between a case's states and tops moved by a mean 0.01 eV (1% of their mean size) and at most 0.10 eV, in 174 cases, with two more k-points each way in rev-vdW-DF2. Lone atoms' formation energies then moved by a mean 0.01 eV (1% of their mean size) and at most 0.14 eV, in 171 cases. The Bader charges' grid wasn't tested.", "Our DFT code, a second code with its own datasets, differed on the energies between states and tops by a mean 0.02 eV (1% of their mean size) and at most 0.14 eV, in 122 cases, and in r²SCAN+rVV10 by a mean 0.02 eV (1% of their mean size) and at most 0.15 eV, in 122 cases. It didn't repeat the formation energies.", "On lattice sites, a larger slab moved those differences in rev-vdW-DF2 by a mean 0.11 eV (13% of their mean size) and at most 0.53 eV, in 18 cases, and the formation energies by a mean 0.09 eV (5% of their mean size) and at most 0.59 eV, in 20 cases.", "Between the atoms, a larger slab moved those differences in rev-vdW-DF2 by a mean 0.08 eV (4% of their mean size) and at most 0.37 eV, in 9 cases, and the formation energies by a mean 0.05 eV (4% of their mean size) and at most 0.20 eV, in 9 cases.", "With three times the starts, on the same potential, 1 of 119 states and 1 of 15 tops were new or over 0.05 eV lower."], "sites": [{"site_under_the_outermost_atoms_Å": 0.0, "sublattice": "A", "the_guest_lies": "beside or over the vacancy, rather than in it", "formation_energy_eV": {"rev-vdW-DF2": -2.03, "RPBE": -1.54, "BEEF-vdW": -1.91, "r²SCAN+rVV10": -2.16, "range": "0.62 eV, 32% of their mean size", "signs": "agree"}, "energy_over_that_at_5.6_Å_eV": {"rev-vdW-DF2": -4.82, "RPBE": -5.08, "BEEF-vdW": -5.16, "r²SCAN+rVV10": -5.3, "range": "0.48 eV, 9% of their mean size", "signs": "agree"}, "in_rev-vdW-DF2": {"move_off_the_site_Å": 2.09, "height_over_the_clean_face's_outermost_atoms_Å": 1.28, "nearest_neighbours_Å": {"Zr": [2.96, 2.97]}, "bader_charge_e": -0.54, "largest_move_of_a_film_atom_Å": 0.21, "it_and_its_neighbours_Å": "I 0.00 0.00 1.28; Zr -0.56 1.77 -1.02; Zr 0.27 -1.84 -1.03"}}, {"site_under_the_outermost_atoms_Å": 0.4, "sublattice": "B", "the_guest_lies": "beside or over the vacancy, rather than in it", "formation_energy_eV": {"rev-vdW-DF2": -1.69, "RPBE": -1.06, "BEEF-vdW": -1.49, "r²SCAN+rVV10": -1.74, "range": "0.68 eV, 45% of their mean size", "signs": "agree"}, "energy_over_that_at_5.3_Å_eV": {"rev-vdW-DF2": -3.57, "RPBE": -3.67, "BEEF-vdW": -3.77, "r²SCAN+rVV10": -3.86, "range": "0.29 eV, 8% of their mean size", "signs": "agree"}, "in_rev-vdW-DF2": {"move_off_the_site_Å": 0.86, "height_over_the_clean_face's_outermost_atoms_Å": 0.42, "nearest_neighbours_Å": {"Zr": [3.11, 3.11, 3.23], "Si": [3.31, 3.32, 3.62]}, "bader_charge_e": -0.52, "largest_move_of_a_film_atom_Å": 0.2, "it_and_its_neighbours_Å": "I 0.00 0.00 0.42; Zr -2.19 1.44 -1.25; Zr -1.39 -2.23 -1.24; Zr 2.79 0.63 -1.08; Si 0.54 2.12 -2.07; Si 1.40 -1.69 -2.07; Si -3.51 -0.76 0.02"}}, {"site_under_the_outermost_atoms_Å": 5.3, "sublattice": "B", "the_guest_lies": "in the site", "formation_energy_eV": {"rev-vdW-DF2": 1.88, "RPBE": 2.61, "BEEF-vdW": 2.28, "r²SCAN+rVV10": 2.13, "range": "0.73 eV, 33% of their mean size", "signs": "agree"}, "in_rev-vdW-DF2": {"move_off_the_site_Å": 0.1, "height_over_the_clean_face's_outermost_atoms_Å": -5.2, "nearest_neighbours_Å": {"Zr": [2.85, 2.87, 2.88, 2.91], "Si": [2.87, 2.87, 2.87, 2.88]}, "bader_charge_e": -0.53, "largest_move_of_a_film_atom_Å": 0.36, "it_and_its_neighbours_Å": "I 0.00 0.00 -5.20; Zr -2.71 -0.61 -4.53; Si 1.33 -1.74 -7.04; Si 0.46 2.14 -7.05; Zr 2.30 -1.43 -4.25; Si -1.33 1.81 -3.40; Zr 1.48 2.28 -4.25; Si -0.43 -2.21 -3.40; Zr -1.03 -0.23 -7.91"}}, {"site_under_the_outermost_atoms_Å": 5.6, "sublattice": "A", "the_guest_lies": "in the site", "formation_energy_eV": {"rev-vdW-DF2": 2.79, "RPBE": 3.54, "BEEF-vdW": 3.25, "r²SCAN+rVV10": 3.14, "range": "0.75 eV, 24% of their mean size", "signs": "agree"}, "in_rev-vdW-DF2": {"move_off_the_site_Å": 0.13, "height_over_the_clean_face's_outermost_atoms_Å": -5.48, "nearest_neighbours_Å": {"Zr": [2.78, 2.8, 2.86, 2.86, 2.94, 2.95], "Si": [2.83, 3.12]}, "bader_charge_e": -0.72, "largest_move_of_a_film_atom_Å": 0.86, "it_and_its_neighbours_Å": "I 0.00 0.00 -5.48; Zr -1.97 1.54 -4.26; Zr -1.15 -2.23 -4.24; Si 2.57 0.58 -6.52; Zr 0.56 -1.80 -7.63; Zr -0.27 1.87 -7.63; Zr 1.65 2.26 -4.57; Zr 2.47 -1.34 -4.58; Si 1.34 0.30 -2.69"}}], "run_times": ["rev-vdW-DF2 single points on a crystal at several volumes in VASP, 2 runs (2 to 6 atoms): 395 to 877 s each on 16 vCPUs (AMD EPYC).", "RPBE single points on a crystal at several volumes in VASP, 2 runs (2 to 6 atoms): 23 to 248 s each on 16 vCPUs (AMD EPYC, Intel Xeon).", "BEEF-vdW single points on a crystal at several volumes in VASP, 2 runs (2 to 6 atoms): 395 to 932 s each on 16 vCPUs (AMD EPYC, Intel Xeon).", "r²SCAN+rVV10 single points on a crystal at several volumes in VASP, 2 runs (2 to 6 atoms): 367 to 2,069 s each on 16 vCPUs (AMD EPYC).", "a search with the learned potential PET-MAD, 5 runs (48 atoms): 32 to 59 s each on 16 vCPUs (AMD EPYC, Intel Xeon).", "rev-vdW-DF2 relaxation of a slab in VASP, with the learned potential PET-MAD choosing the steps, 7 runs (48 atoms): 374 to 1,153 s each on 16 vCPUs (AMD EPYC, Intel Xeon).", "rev-vdW-DF2 single point on a slab in VASP, with Bader's charges by critic2, 5 runs (48 atoms): 273 to 504 s each on 16 vCPUs (Intel Xeon).", "RPBE, BEEF-vdW and r²SCAN+rVV10 single points on a slab in VASP, 5 runs (48 atoms): 1,363 to 2,402 s each on 16 vCPUs (AMD EPYC, Intel Xeon).", "rev-vdW-DF2 test for spin in VASP, 5 runs (48 atoms): 745 to 2,948 s each on 16 vCPUs (AMD EPYC).", "rev-vdW-DF2 relaxation of a molecule, and its single points in four functionals, in VASP, 2 runs (2 atoms): 132 to 291 s each on 16 vCPUs (AMD EPYC, Intel Xeon)."]}